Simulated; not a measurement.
{"formula": "AgMnUSe4", "space_group": "Imma", "property": "magnetic ground state among collinear orders", "method": {"name": "r²SCAN", "program": "dft", "known_error": "On compounds of Ce, Yb and the actinides in our tests, it told rightly whether a magnet has a net moment or is an antiferromagnet in 29 of 41, and gave moments to 30 of 43 that have no magnetic order. Its competing phases and elements may have used any of our builds. Put on one zero, their energies agreed within 0.13 meV per atom in nine of ten, but about one magnetic run in fifty ended in another state."}, "notes": ["The moments are spins alone, and a site's is that within a sphere whose radius is about 0.4 of its atom's shortest bond.", "A label such as Se1 counts that element's sites, in the structure's order.", "The values with spin–orbit coupling rest on a further run, with no atom moved and the spins started along c. All the others leave it out. A small change in an actinide's spin doesn't show that the coupling matters little.", "The polarisation is averaged over about 0.1 eV.", "A partly filled 5f shell has several states in r²SCAN, and a calculation can end in one that is up to 0.1 eV per atom above the lowest, with another gap and another ranking of the magnetic orders.", "The moments on uranium are the spins alone, without the orbital moment, which opposes the spin and is usually as large or larger. The real moments on uranium, and their order, may be quite different, or they may vanish.", "The fillings of the 5f orbitals in these states weren't compared, so some of the difference between them may not be a coupling of the spins.", "Without a U, r²SCAN can turn an insulating sulfide or selenide with moments into a metal, as r²SCAN did GaV₄S₈ in our tests, though most such metals had no gap in HSE06 either.", "r²SCAN can give a metal moments that are too large, or that the real one lacks, and can choose the wrong order."], "caution": "Some of these results are doubtful; see the notes after them.", "structure": {"cell": {"a": 8.076, "b": 8.582, "c": 10.089}, "sites": [["Ag", "4e", 0, 0.25, 0.6851], ["Mn", "4c", 0.25, 0.25, 0.25], ["U", "4a", 0, 0, 0], ["Se", "8h", 0, 0.0473, 0.2701], ["Se", "8i", 0.2313, 0.25, 0.992]], "relaxed_in": "r²SCAN", "starting_structure": "a calculated one from the Alexandria database"}, "values": {"magnetic_order": "ferromagnetic", "kind_of_order_is_decided_in_this_method": true, "net_moment_μB_per_formula_unit": 6.0, "magnetisation_T": 0.4, "site_moments_μB": {"Mn": 4.1, "U": 1.86, "Se1": -0.07, "Se2": -0.1}, "spin_polarisation_at_fermi_level_percent": 100, "whole_band_gap_of_the_insulating_spin_eV": 1.66, "with_spin_orbit": {"sizes_of_spin_moments_μB": {"Mn": 4.11, "U": 1.71}, "net_spin_moment_μB_per_formula_unit": 5.93}, "without_it_on_the_same_k_points": {"sizes_of_spin_moments_μB": {"Mn": 4.1, "U": 1.86}, "net_spin_moment_μB_per_formula_unit": 6.0}, "list_of_orders": [{"order": "parallel spins", "energy_meV_per_magnetic_atom": 0}, {"order": "spins opposed in 1/4 of the Mn–U pairs at 3.88 Å, none of the Mn–Mn pairs at 4.04 Å and half of the U–U pairs at 4.29 Å", "energy_meV_per_magnetic_atom": 32}, {"order": "spins opposed in 1/4 of the Mn–U pairs at 3.88 Å, half of the Mn–Mn pairs at 4.04 Å and half of the U–U pairs at 4.29 Å", "energy_meV_per_magnetic_atom": 34}, {"order": "Mn opposed to U (spins opposed in all of the Mn–U pairs at 3.88 Å, none of the Mn–Mn pairs at 4.04 Å and none of the U–U pairs at 4.29 Å)", "energy_meV_per_magnetic_atom": 48}]}, "ground_state": {"method": "r²SCAN", "program": "dft", "energy_above_hull_meV_per_atom": 17}, "notes_on_the_results": {"notes": ["By their coarse meshes of k-points, the list's energies can be several meV off.", "This is the lowest state found from ten collinear starts. The list's distances and energies, per Mn or U atom, are from rougher runs with fewer k-points, on the structure relaxed from parallel spins. With the two compared states relaxed and with the full k-points, the best other state (spins opposed in half of the Mn–U pairs at 3.88 Å, all of Mn–Mn at 4.04 Å and all of U–U at 4.29 Å) lies 22 meV per Mn or U atom higher. The list leaves out further states, from +53 up.", "The best other state, which lay at +55 meV per Mn or U atom in the rougher runs, has relaxed into a structure that differs from the ground state's by a strain of up to 1.0% and shifts of up to 0.15 Å. A start with parallel spins that is relaxed from there reaches no clearly lower form.", "It is a half-metal, with its gap in the minority spin. r²SCAN puts the filled 5f levels of uranium too high and the empty ones too low, which can close a gap, and then makes its magnetic order and spin polarisation unreliable."]}}